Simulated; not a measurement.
{"formula": "YbCu4Cd", "space_group": "F-43m", "property": "surface energy and work function", "of": {"face": "(1 1 0)", "terminations": ["YbCu2Cd, with 2 Cu at 1.26 Å beneath it as cut", "2 Cu, with YbCu2Cd at 1.26 Å beneath it as cut"]}, "method": {"name": "r²SCAN on a slab", "program": "dft", "known_error": "In our r²SCAN tests, work functions were 0.2 eV too low on average and up to 0.7 (37 faces of 16 crystals), and five elements' mean surface energies within 21% of measurement; compounds' are untested."}, "notes": ["The surface stress is rough: in our test on one face of a metal, it went from 0.8 to 1.9 N/m with the mesh and the thickness.", "The cut breaks 19.5 Cu–Cd (2.95 Å), 19.5 Yb–Cu (2.96 Å), 16.7 Cu–Cu (2.51 to 2.54 Å) and 5.6 Yb–Cd (3.09 Å) bonds per nm², for the two new faces together.", "The slab's two sides differ, so its energy and stress are their means, and any pair of numbers is in the order of the terminations.", "The slab is bare and stoichiometric. A learned potential (PET-OMat) chose its cut and starting positions, from which r²SCAN relaxed it, with its middle held. A reconstruction may have been missed, and no other thickness was tried.", "The values leave out spin–orbit coupling.", "The remaining notes are on the crystal's structure and ground state.", "r²SCAN binds trivalent Yb too weakly, by about 0.6 eV for each Yb atom beyond its usual error, and divalent YbCl₂ by 0.4, in our tests against measurement. It also puts Yb's filled 4f levels too high, which narrows the gap of a compound of divalent Yb or closes it."], "caution": "The crystal's structure or ground state is in some doubt; see the notes after the results.", "values": {"mean_surface_energy_J_per_m2": 1.45, "work_function_eV": [3.29, 4.27], "mean_tensile_surface_stress_averaged_over_directions_N_per_m": 0.7, "outer_atoms_move_out_from_slab_middle_A": [{"Yb": 0.12, "Cu": -0.18, "Cd": -0.11}, {"Cu": -0.18}]}, "structure": {"cell": {"a": 7.13}, "sites": [["Yb", "4a", 0, 0, 0], ["Cu", "16e", 0.6242, 0.6242, 0.6242], ["Cd", "4c", 0.25, 0.25, 0.25]], "relaxed_in": "r²SCAN", "starting_structure": "a measured one from the Crystallography Open Database", "slab": {"atoms": 30, "thickness_A": 12.6, "surface_cell": {"a": 5.04, "b": 7.13, "gamma": 90.0}}}, "ground_state": {"method": "r²SCAN", "program": "dft", "energy_above_hull_meV_per_atom": 0, "magnetic_order": "none"}, "notes_on_the_results": {"notes": ["Another cut of this face gives 1.46 J/m².", "The remaining notes are on the crystal's structure and ground state.", "Spin–orbit coupling takes the ground state's density of states at the Fermi level from 0.72 to 0.89 per eV per atom. So large a change may come from a sharp peak, and is then unreliable."]}, "run_times": {"this_property": ["The learned potential PET-OMat, first guess at the structure, which DFT may not use (6 atoms): 8 s on 4 vCPUs (AMD EPYC).", "The learned potential PET-OMat, screening and relaxations of candidate slabs, 3 runs (at most 112 atoms): from 40 s (1 face) to 2.2 min (7 faces) on 16 vCPUs (Intel Xeon), summing to 3.5 min.", "r²SCAN relaxation in a fixed cell, 6 runs (cell with vacuum): from 47 s (24 atoms, 64 k-points, 5 steps) to 5.0 min (48 atoms, 40 k-points, 5 steps) on 16 vCPUs (Intel Xeon), summing to 12 min.", "r²SCAN single point, 8 runs: from 27 s (24 atoms, 121 k-points, cell with vacuum) to 7.4 min (48 atoms, 77 k-points, cell with vacuum) on 16 vCPUs (Intel Xeon), summing to 19 min.", "r²SCAN single point, 3 runs (6 atoms): from 2.3 min (1,936 k-points) to 3.5 min (2,288 k-points) on 4 vCPUs (Intel Xeon), summing to 8.5 min.", "Together these used 9.9 vCPU-hours.", "These runs were for 6 cuts of its faces together."]}}